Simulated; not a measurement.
{"formula": "CsGdMnTe3", "space_group": "Cmcm", "property": "band gap", "method": {"name": "HSE06, without phonons or spin–orbit coupling, but for the values that name the coupling", "program": "dft", "known_error": "In our tests on 44 magnetic insulators of 3d metals, HSE06 missed the measured gap, mostly an edge of absorption, by 0.7 eV on average, and was usually too wide."}, "notes": ["Whether the gap is direct is judged in the zone of the magnetic cell, which is twice as large as the crystal's primitive cell and folds its bands.", "That is with the moments along c, and is only an estimate, since a magnet's band edges may be other states in the two methods.", "The remaining notes are on the crystal's structure and ground state.", "r²SCAN+rVV10 can choose the wrong magnetic order, or give one to a crystal that really has none."], "caution": "The crystal's structure or ground state is in some doubt; see the notes after the results.", "values": {"band_gap_eV": 2.22, "gap_type": "indirect", "least_direct_gap_eV": 2.3, "band_gap_with_spin_orbit_eV": 2.04}, "structure": {"cell": {"a": 4.459, "b": 16.682, "c": 11.789}, "sites": [["Cs", "4c", 0, 0.2568, 0.25], ["Gd", "4a", 0, 0, 0], ["Mn", "4c", 0, 0.5399, 0.25], ["Te", "4c", 0, 0.942, 0.25], ["Te", "8f", 0, 0.3754, 0.5555]], "relaxed_in": "r²SCAN+rVV10", "starting_structure": "a calculated one from the Open Quantum Materials Database"}, "ground_state": {"method": "r²SCAN+rVV10", "program": "dft", "energy_above_hull_meV_per_atom": 0, "band_gap_eV": 1.72, "band_gap_with_spin_orbit_eV": 1.54, "magnetic_order": "antiferromagnetic"}, "notes_on_the_results": {"notes": ["The gap with spin–orbit coupling is HSE06's, less the 0.18 eV that the coupling takes from the gap in r²SCAN+rVV10 on this structure.", "The remaining notes are on the crystal's structure and ground state.", "In its magnetic order, a distortion shifts atoms by up to 0.01 Å, which is averaged out in the structure that is given.", "The ground state's band edges weren't searched for again with spin–orbit coupling, so its gap with that may be too wide."]}, "run_times": {"this_property": ["HSE06 single point with band energies (24 atoms, 8 k-points, bands at 5 k-points, spin-polarised): 4.9 min on 32 vCPUs (Intel Xeon)."]}}